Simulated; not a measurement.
{"formula": "ZrTi6Sn6", "space_group": "P6/mmm", "property": "relaxed structure and formation energy", "method": {"name": "r²SCAN", "program": "dft", "known_error": "On alloys and other crystals with few anions or none in our tests, it missed measured formation enthalpies by 0.05 eV per atom and volumes by 1.5% on average. Its competing phases and elements may have used any of our builds. Put on one zero, their energies agreed within 0.13 meV per atom in nine of ten, but about one magnetic run in fifty ended in another state."}, "notes": ["A learned potential took the relaxation's first steps, and DFT finished it. No distortion of lower symmetry was looked for, except any that an order of spins or orbitals brings, so the crystal may be unstable against one.", "The values with spin–orbit coupling rest on a further run, with no atom moved and the spins started along c. All the others leave it out.", "The hull is built from a list of measured and predicted phases of these elements, in the same method. Most of those were relaxed by a learned potential and then loosely by DFT, which in a few left the potential's cell as it was.", "In our tests the cohesive energies of 22 transition metals missed by 0.4 eV per atom on average, and a compound carries its elements' errors in proportion.", "The states at the Fermi level are averaged over about 0.1 eV.", "A label such as Sn1 counts that element's sites, in the structure's order.", "Our list of phases has no other structure of this formula, so none was compared.", "r²SCAN puts grey tin, the reference for Sn, about 0.1 eV per atom too far below white tin, the metal (against the real difference in Mehl et al., arXiv:2010.07168). So a metal's formation energy can be about 0.1 eV too high for each Sn atom, as our fit to measured intermetallics also finds, with a wide scatter. That changes its energy above the hull only where elemental Sn is a competing phase.", "r²SCAN can give a metal moments that are too large, or that the real one lacks, and can choose the wrong order."], "values": {"formation_energy_eV_per_atom": -0.435, "energy_above_hull_meV_per_atom": 0, "cohesive_energy_eV_per_atom": 4.54, "band_gap_eV": 0.0, "states_at_fermi_level_per_eV_per_atom": 0.47, "unenhanced_sommerfeld_coefficient_mJ_per_K2_per_mol_of_atoms": 1.11, "density_g_per_cm3": 6.82, "volume_Å3_per_atom": 20.42, "magnetic_order": "antiferromagnetic", "kind_of_order_is_decided_in_this_method": true, "net_moment_μB_per_formula_unit": 0.0, "formation_energy_with_spin_orbit_eV_per_atom": -0.435, "band_gap_with_spin_orbit_eV": 0.0, "states_at_fermi_level_with_spin_orbit_per_eV_per_atom": 0.46, "dimensions_of_bonding": 3, "is_polar": false, "nearest_neighbours_Å": {"Ti–Ti": 2.83, "Ti–Sn": 2.87, "Zr–Sn": 2.99}, "neighbours": {"Zr": "8 Sn (2 at 2.99 and 6 at 3.27 Å)", "Ti": "4 Ti at 2.83 Å and 6 Sn (2 at 2.87, 2 at 2.91 and 2 at 2.92 Å)", "Sn1": "6 Ti at 2.87 Å, 3 Zr at 3.27 Å and 3 Sn at 3.27 Å", "Sn2": "6 Ti at 2.92 Å and 3 Sn at 3.27 Å", "Sn3": "6 Ti at 2.91 Å, 1 Zr at 2.99 Å and 1 Sn at 3.55 Å"}, "shortest_distances_of_other_pairs_Å": {"Zr–Ti": 3.68}, "lowest_mixture_of_other_formulas": [{"formula": "Ti6Sn5", "space_group": "P6_3/mmc", "share_of_atoms": 0.677, "formation_energy_eV_per_atom": -0.397, "structure_is_from": "the Materials Project"}, {"formula": "Zr2Ti3Sn4", "space_group": "P2_1/c", "share_of_atoms": 0.277, "formation_energy_eV_per_atom": -0.506, "structure_is_by_analogy": true}, {"formula": "ZrSn2", "space_group": "Fddd", "share_of_atoms": 0.046, "formation_energy_eV_per_atom": -0.434, "structure_is_from": "the Materials Project"}], "energy_above_that_mixture_meV_per_atom": -6}, "structure": {"cell": {"a": 5.67, "c": 9.535}, "sites": [["Zr", "1a", 0, 0, 0], ["Ti", "6i", 0.5, 0, 0.2466], ["Sn", "2c", "1/3", "2/3", 0], ["Sn", "2d", "1/3", "2/3", 0.5], ["Sn", "2e", 0, 0, 0.314]], "relaxed_in": "r²SCAN", "before_relaxation": {"source": "a calculated one from the Alexandria database", "space_group": "P6/mmm", "cell": {"a": 5.648, "c": 9.627}, "sites": [["Zr", "1a", 0, 0, 0], ["Ti", "6i", 0.5, 0, 0.2455], ["Sn", "2c", "1/3", "2/3", 0], ["Sn", "2d", "1/3", "2/3", 0.5], ["Sn", "2e", 0, 0, 0.3102]]}}, "notes_on_the_results": {"notes": ["The formation energy is relative to ω-Zr (lower in r²SCAN than its usual form), ω-Ti (lower in r²SCAN than its usual form) and grey Sn.", "The relaxed crystal is itself among the listed phases, one from Alexandria."]}, "run_times": {"relaxation_and_ground_state": ["The learned potential PET-MAD, first guess at the structure, which DFT may not use (13 atoms): 18 s on 4 vCPUs (AMD EPYC).", "r²SCAN single point, 16 runs: from 9 s (13 atoms, 144 k-points, light settings) to 3.1 min (13 atoms, 486 k-points, spin-polarised) on 4 vCPUs, summing to 18 min.", "r²SCAN single point (26 atoms, 72 k-points, spin-polarised, light settings): 19 s on 16 vCPUs (AMD EPYC).", "r²SCAN relaxation (13 atoms, 196 k-points, spin-polarised, 6 steps): 83 s on 4 vCPUs (AMD EPYC 7R32).", "r²SCAN relaxation (13 atoms, 486 k-points, spin-polarised, 4 steps): 56 s on 16 vCPUs (Intel Xeon).", "r²SCAN single point, 2 runs (26 atoms, 72 k-points, spin-polarised, light settings): 4.5 to 6.1 min each on 4 vCPUs (Intel Xeon 6975P-C).", "r²SCAN single point (26 atoms, 72 k-points, spin-polarised, light settings): 91 s on 16 vCPUs (AMD EPYC).", "r²SCAN single point with band energies (26 atoms, 243 k-points, bands at 57 k-points, spin-polarised): 78 s on 16 vCPUs (AMD EPYC).", "r²SCAN single point with density of states (26 atoms, 50 k-points, 400-point k-mesh for the density of states, spin-polarised): 32 s on 16 vCPUs (AMD EPYC).", "r²SCAN+SOC single point with density of states (26 atoms, 50 k-points, 400-point k-mesh for the density of states): 2.1 min on 16 vCPUs (AMD EPYC).", "Together these used 3.8 vCPU-hours."]}}